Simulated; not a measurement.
{"formula": "FeCO3", "space_group": "R-3c", "property": "the electronic and static permittivities, Born charges and optical vibrations at Γ", "method": {"name": "the dielectric response, starting from the crystal as relaxed in r²SCANh", "program": "our DFT code", "run_in": "PBEsol+U", "as_run": ["Perturbation theory here doesn't take r²SCANh with spin, so the crystal was relaxed again in PBEsol+U, with a U of 3.5 eV on Fe. Its cell is then 0.7% larger, and its gap on the k-mesh is 2.83 eV."], "in_general": "Perturbation theory gives the electronic permittivity and Born charges, without dispersion corrections. Where it can't take the ground state's functional, the crystal is relaxed in another. Harmonic vibrations give the ions' part. Against measurements, r²SCAN's electronic permittivity was typically 5% off (HSE06's 2%), at worst 31% high or 66% low, and the top frequency 3%. Across 120 crystals, r²SCAN's static permittivity was typically 4% off below 20, and 21% above. Our DFT code gives the electrons' response and force constants. A repeat uses VASP. Our own scripts take slopes where VASP gives only forces or Berry phases, impose symmetry and sum rules, find the modes, and apply Gonze and Lee's formulas.", "caveats": ["In our tests on other crystals, without a U, PBEsol's electronic permittivity was typically 10% above measurement, and more at narrow gaps."]}, "notes": ["Our DFT code calculated the response to a field and the vibrations at Γ by perturbation theory in PBEsol+U, for the relaxed crystal, in its magnetic order and averaged over that order's domains."], "structure": {"cell": {"a": 4.675, "c": 15.28}, "sites": [["Fe", "6b", 0, 0, 0], ["C", "6a", 0, 0, 0.25], ["O", "18e", 0.2741, 0, 0.25]], "relaxed_in": "r²SCANh", "starting_structure": "a measured one from the Crystallography Open Database"}, "values": {"electronic_permittivity": 3.62, "static_permittivity": 8.4, "refractive_index": 1.903, "birefringence": 0.262, "lowest_optical_vibration_at_Γ_in_cm⁻¹": 178, "highest_vibration_at_Γ_without_the_longitudinal_shift_in_cm⁻¹": 1389, "highest_vibration_at_Γ_with_the_longitudinal_shift_in_cm⁻¹": 1540}, "notes_on_the_results": {"notes": ["Perturbation theory here doesn't take r²SCANh with spin, so the crystal was relaxed again in PBEsol+U, with a U of 3.5 eV on Fe. Its cell is then 0.7% larger, and its gap on the k-mesh is 2.83 eV. In our tests on other crystals, without a U, PBEsol's electronic permittivity was typically 10% above measurement, and more at narrow gaps.", "Electronic permittivity ε∞, with the ions held: 3.95 in the plane of a and b and 2.97 along c, with a mean of 3.62. Well below the gap and above the vibrations, the mean gives a refractive index of 1.903, and the birefringence is 0.262, with the lower index for a field along c.", "Born charges in e, as means over directions: Fe +2.47, C +2.41 (principal values +0.32, +3.45 and +3.45), O −1.63 (principal values −2.73, −1.42 and −0.73).", "Static permittivity, with the ions free and the cell held: 9.05 in the plane of a and b and 7.01 along c, with a mean of 8.37. Of the 4.75 that the ions add to the mean, 1.49 comes from the vibration at 302 cm⁻¹ (kinetic energy 63% O and 31% Fe), 1.04 from that at 178 cm⁻¹ (58% O and 36% Fe) and 0.90 from that at 209 cm⁻¹ (64% Fe and 35% O). The polar vibrations' mean frequency, weighted by what each adds and taken over inverse squares, is 237 cm⁻¹.", "Optical vibrations at Γ, without the longitudinal shift, run from 178 to 1389 cm⁻¹, and number 27. The lowest one's kinetic energy is 58% O and 36% Fe, and the highest one's 74% C and 26% O. With the field that a long polar wave brings, the highest frequency in any direction is 1540 cm⁻¹."]}, "run_times": {"this_calculation": ["Our DFT code, PBEsol+U single point, 4 runs (20 atoms, spin-polarised): from 9 s (36 k-points, light settings) to 34 s (48 k-points) on 4 vCPUs (AMD EPYC), summing to 73 s.", "Our DFT code, PBEsol+U single point, 2 runs (spin-polarised): 18 s (10 atoms, 400 k-points) and 35 s (20 atoms, 200 k-points) on 16 vCPUs.", "Our DFT code, PBEsol+U search for the lowest filling of the orbitals, 2 runs (20 atoms, 12 k-points, spin-polarised, light settings): 7 to 20 s each on 4 vCPUs (AMD EPYC).", "Our DFT code, PBEsol+U relaxation (20 atoms, 48 k-points, spin-polarised, 9 steps): 64 s on 16 vCPUs (AMD EPYC).", "Our DFT code, PBEsol+U single point with band energies, 3 runs (10 atoms, 400 k-points, spin-polarised): from 8 s (bands at 52 k-points) to 14 s (bands at 327 k-points) on 16 vCPUs (AMD EPYC), summing to 31 s.", "Our DFT code, PBEsol+U DFPT Γ-point phonons, permittivity and Born charges with their ground state (10 atoms, 144 k-points, spin-polarised): 3.9 min on 16 vCPUs (AMD EPYC).", "Together these used 1.8 vCPU-hours."]}}